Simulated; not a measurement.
{"series": "Responses to fields and strains: ZrO2 with 2 X on cation sites and 1 anion vacancy, in a cell of 32 formula units, with the dopants filling adjacent cation planes in turn, normal to the polar phase's c axis, stress-free", "what_changes": "the element X", "about": "These values are gathered from the members' own records, and the series may have further members that aren't given here. A pair of members is compared in the methods that have both. The methods disagree on it if two put it in opposite orders, each by more than any stated margin, and it's otherwise too close to tell if one is within that margin. Signs are counted likewise. A percentage is null where the mean size is within the margin. Agreement between methods doesn't show that they're right.", "quantities": [{"quantity": "the polar phase's mean static permittivity", "methods_and_checks": ["DFT, for one domain at 0 K, from structures that the learned potential PET-MAD proposed. Each functional has its own relaxations. Against measurements, the static permittivity of stress-free cells in r²SCAN+rVV10 had errors of −31 to +145% (8 values) in HfO2 and its alloys and −11 to +27% (6 values) in ZrO2 and its alloys."], "members": [{"member": "Al", "r²SCAN+rVV10": 25.3, "r²SCAN": 26.4, "PBEsol": 26.4, "LDA": 24.7, "HSE06": 25.0}, {"member": "Y", "r²SCAN+rVV10": 28.1, "r²SCAN": 28.9, "PBEsol": 29.7, "LDA": 28.9, "HSE06": 27.6}, {"member": "La", "r²SCAN+rVV10": 26.4, "r²SCAN": 27.4, "PBEsol": 27.9, "LDA": 26.1, "HSE06": 26.6}], "agreement": {"margin": 0.3, "all methods": {"on_each_member's_sign": {"agree": 3, "disagree": 0}, "on_each_pair's_order": {"agree": 3, "disagree": 0}}, "r²SCAN against r²SCAN+rVV10": {"on_each_member's_sign": {"agree": 3, "disagree": 0}, "on_each_pair's_order": {"agree": 3, "disagree": 0}, "mean_difference": 0.967, "mean_absolute_difference_as_percent_of_the_mean_size": 3.6, "mean_absolute_difference_in_changes_between_members_as_percent_of_their_mean_size": 10.7}, "PBEsol against r²SCAN+rVV10": {"on_each_member's_sign": {"agree": 3, "disagree": 0}, "on_each_pair's_order": {"agree": 3, "disagree": 0}, "mean_difference": 1.4, "mean_absolute_difference_as_percent_of_the_mean_size": 5.3, "mean_absolute_difference_in_changes_between_members_as_percent_of_their_mean_size": 17.9}, "LDA against r²SCAN+rVV10": {"on_each_member's_sign": {"agree": 3, "disagree": 0}, "on_each_pair's_order": {"agree": 3, "disagree": 0}, "mean_difference": -0.0333, "mean_absolute_difference_as_percent_of_the_mean_size": 2.1, "mean_absolute_difference_in_changes_between_members_as_percent_of_their_mean_size": 50.0}, "HSE06 against r²SCAN+rVV10": {"on_each_member's_sign": {"agree": 3, "disagree": 0}, "on_each_pair's_order": {"agree": 3, "disagree": 0}, "mean_difference": -0.2, "mean_absolute_difference_as_percent_of_the_mean_size": 1.3, "mean_absolute_difference_in_changes_between_members_as_percent_of_their_mean_size": 25.0}}}, {"quantity": "the polar phase's e33, in C/m²", "methods_and_checks": ["DFT, for one domain at 0 K, from structures that the learned potential PET-MAD proposed. Each functional has its own relaxations. Signs are for an axis along the polarisation, as counted from the fluorite structure. This quantity wasn't checked against measurements in HfO2 or ZrO2."], "members": [{"member": "Al", "r²SCAN+rVV10": -1.57, "r²SCAN": -1.66, "PBEsol": -1.41, "LDA": -1.56, "HSE06": -1.44}, {"member": "Y", "r²SCAN+rVV10": -0.83, "r²SCAN": -0.65, "PBEsol": -0.71, "LDA": -0.77, "HSE06": -0.55}, {"member": "La", "r²SCAN+rVV10": -1.8, "r²SCAN": -1.62, "PBEsol": -1.68, "LDA": -1.98, "HSE06": -1.48}], "agreement": {"margin": 0.015, "all methods": {"on_each_member's_sign": {"agree": 3, "disagree": 0}, "on_each_pair's_order": {"agree": 2, "disagree": 1}}, "r²SCAN against r²SCAN+rVV10": {"on_each_member's_sign": {"agree": 3, "disagree": 0}, "on_each_pair's_order": {"agree": 2, "disagree": 1}, "mean_difference": 0.09, "mean_absolute_difference_as_percent_of_the_mean_size": 10.7, "mean_absolute_difference_in_changes_between_members_as_percent_of_their_mean_size": 27.8}, "PBEsol against r²SCAN+rVV10": {"on_each_member's_sign": {"agree": 3, "disagree": 0}, "on_each_pair's_order": {"agree": 3, "disagree": 0}, "mean_difference": 0.133, "mean_absolute_difference_as_percent_of_the_mean_size": 9.5, "mean_absolute_difference_in_changes_between_members_as_percent_of_their_mean_size": 4.1}, "LDA against r²SCAN+rVV10": {"on_each_member's_sign": {"agree": 3, "disagree": 0}, "on_each_pair's_order": {"agree": 3, "disagree": 0}, "mean_difference": -0.0367, "mean_absolute_difference_as_percent_of_the_mean_size": 6.0, "mean_absolute_difference_in_changes_between_members_as_percent_of_their_mean_size": 24.7}, "HSE06 against r²SCAN+rVV10": {"on_each_member's_sign": {"agree": 3, "disagree": 0}, "on_each_pair's_order": {"agree": 3, "disagree": 0}, "mean_difference": 0.243, "mean_absolute_difference_as_percent_of_the_mean_size": 17.4, "mean_absolute_difference_in_changes_between_members_as_percent_of_their_mean_size": 19.6}}}, {"quantity": "the polar phase's d33 with its plane clamped, in pm/V", "methods_and_checks": ["DFT, for one domain at 0 K, from structures that the learned potential PET-MAD proposed. Each functional has its own relaxations. Signs are for an axis along the polarisation, as counted from the fluorite structure. This quantity wasn't checked against measurements in HfO2 or ZrO2."], "members": [{"member": "Al", "r²SCAN+rVV10": -4.16, "r²SCAN": -4.72, "PBEsol": -3.83, "LDA": -4.07, "HSE06": -3.78}, {"member": "Y", "r²SCAN+rVV10": -2.0, "r²SCAN": -1.54, "PBEsol": -1.73, "LDA": -1.75, "HSE06": -1.21}, {"member": "La", "r²SCAN+rVV10": -5.56, "r²SCAN": -4.79, "PBEsol": -5.17, "LDA": -6.03, "HSE06": -4.13}], "agreement": {"margin": 0.05, "all methods": {"on_each_member's_sign": {"agree": 3, "disagree": 0}, "on_each_pair's_order": {"agree": 3, "disagree": 0}}, "r²SCAN against r²SCAN+rVV10": {"on_each_member's_sign": {"agree": 3, "disagree": 0}, "on_each_pair's_order": {"agree": 3, "disagree": 0}, "mean_difference": 0.223, "mean_absolute_difference_as_percent_of_the_mean_size": 15.3, "mean_absolute_difference_in_changes_between_members_as_percent_of_their_mean_size": 37.4}, "PBEsol against r²SCAN+rVV10": {"on_each_member's_sign": {"agree": 3, "disagree": 0}, "on_each_pair's_order": {"agree": 3, "disagree": 0}, "mean_difference": 0.33, "mean_absolute_difference_as_percent_of_the_mean_size": 8.4, "mean_absolute_difference_in_changes_between_members_as_percent_of_their_mean_size": 3.4}, "LDA against r²SCAN+rVV10": {"on_each_member's_sign": {"agree": 3, "disagree": 0}, "on_each_pair's_order": {"agree": 3, "disagree": 0}, "mean_difference": -0.0433, "mean_absolute_difference_as_percent_of_the_mean_size": 6.9, "mean_absolute_difference_in_changes_between_members_as_percent_of_their_mean_size": 20.2}, "HSE06 against r²SCAN+rVV10": {"on_each_member's_sign": {"agree": 3, "disagree": 0}, "on_each_pair's_order": {"agree": 3, "disagree": 0}, "mean_difference": 0.867, "mean_absolute_difference_as_percent_of_the_mean_size": 22.2, "mean_absolute_difference_in_changes_between_members_as_percent_of_their_mean_size": 29.5}}}, {"quantity": "the tetragonal phase's mean static permittivity", "methods_and_checks": ["DFT, for one domain at 0 K, from structures that the learned potential PET-MAD proposed. Each functional has its own relaxations. Against measurements, the static permittivity of stress-free cells in r²SCAN+rVV10 had errors of −31 to +145% (8 values) in HfO2 and its alloys and −11 to +27% (6 values) in ZrO2 and its alloys."], "members": [{"member": "Al", "r²SCAN+rVV10": 40.3, "r²SCAN": 45.2, "PBEsol": 43.9, "LDA": 36.2, "HSE06": 42.7}, {"member": "Y", "r²SCAN+rVV10": 40.5, "r²SCAN": 46.5, "PBEsol": 43.0, "LDA": 35.3, "HSE06": 43.0}, {"member": "La", "r²SCAN+rVV10": 41.4, "r²SCAN": 48.7, "PBEsol": 43.2, "LDA": 34.9, "HSE06": 45.3}], "agreement": {"margin": 0.4, "all methods": {"on_each_member's_sign": {"agree": 3, "disagree": 0}, "on_each_pair's_order": {"agree": 0, "disagree": 2, "too_close_to_tell": 1}}, "r²SCAN against r²SCAN+rVV10": {"on_each_member's_sign": {"agree": 3, "disagree": 0}, "on_each_pair's_order": {"agree": 2, "disagree": 0, "too_close_to_tell": 1}, "mean_difference": 6.07, "mean_absolute_difference_as_percent_of_the_mean_size": 14.9, "mean_absolute_difference_in_changes_between_members_as_percent_of_their_mean_size": 218.2}, "PBEsol against r²SCAN+rVV10": {"on_each_member's_sign": {"agree": 3, "disagree": 0}, "on_each_pair's_order": {"agree": 0, "disagree": 1, "too_close_to_tell": 2}, "mean_difference": 2.63, "mean_absolute_difference_as_percent_of_the_mean_size": 6.5, "mean_absolute_difference_in_changes_between_members_as_percent_of_their_mean_size": 163.6}, "LDA against r²SCAN+rVV10": {"on_each_member's_sign": {"agree": 3, "disagree": 0}, "on_each_pair's_order": {"agree": 0, "disagree": 1, "too_close_to_tell": 2}, "mean_difference": -5.27, "mean_absolute_difference_as_percent_of_the_mean_size": 12.9, "mean_absolute_difference_in_changes_between_members_as_percent_of_their_mean_size": 218.2}, "HSE06 against r²SCAN+rVV10": {"on_each_member's_sign": {"agree": 3, "disagree": 0}, "on_each_pair's_order": {"agree": 2, "disagree": 0, "too_close_to_tell": 1}, "mean_difference": 2.93, "mean_absolute_difference_as_percent_of_the_mean_size": 7.2, "mean_absolute_difference_in_changes_between_members_as_percent_of_their_mean_size": 136.4}}}, {"quantity": "the monoclinic phase's mean static permittivity", "methods_and_checks": ["DFT, for one domain at 0 K, from structures that the learned potential PET-MAD proposed. Each functional has its own relaxations. Against measurements, the static permittivity of stress-free cells in r²SCAN+rVV10 had errors of −31 to +145% (8 values) in HfO2 and its alloys and −11 to +27% (6 values) in ZrO2 and its alloys."], "members": [{"member": "Al", "r²SCAN+rVV10": 19.4, "r²SCAN": 19.5, "PBEsol": 20.5, "LDA": 20.0, "HSE06": 18.7}, {"member": "Y", "r²SCAN+rVV10": 19.3, "r²SCAN": 19.7, "PBEsol": 20.2, "LDA": 19.0, "HSE06": 19.0}, {"member": "La", "r²SCAN+rVV10": 20.3, "r²SCAN": 20.8, "PBEsol": 21.2, "LDA": 19.9, "HSE06": 20.2}], "agreement": {"margin": 0.2, "all methods": {"on_each_member's_sign": {"agree": 3, "disagree": 0}, "on_each_pair's_order": {"agree": 1, "disagree": 1, "too_close_to_tell": 1}}, "r²SCAN against r²SCAN+rVV10": {"on_each_member's_sign": {"agree": 3, "disagree": 0}, "on_each_pair's_order": {"agree": 2, "disagree": 0, "too_close_to_tell": 1}, "mean_difference": 0.333, "mean_absolute_difference_as_percent_of_the_mean_size": 1.7, "mean_absolute_difference_in_changes_between_members_as_percent_of_their_mean_size": 40.0}, "PBEsol against r²SCAN+rVV10": {"on_each_member's_sign": {"agree": 3, "disagree": 0}, "on_each_pair's_order": {"agree": 2, "disagree": 0, "too_close_to_tell": 1}, "mean_difference": 0.967, "mean_absolute_difference_as_percent_of_the_mean_size": 4.9, "mean_absolute_difference_in_changes_between_members_as_percent_of_their_mean_size": 20.0}, "LDA against r²SCAN+rVV10": {"on_each_member's_sign": {"agree": 3, "disagree": 0}, "on_each_pair's_order": {"agree": 1, "disagree": 0, "too_close_to_tell": 2}, "mean_difference": -0.0333, "mean_absolute_difference_as_percent_of_the_mean_size": 2.2, "mean_absolute_difference_in_changes_between_members_as_percent_of_their_mean_size": 100.0}, "HSE06 against r²SCAN+rVV10": {"on_each_member's_sign": {"agree": 3, "disagree": 0}, "on_each_pair's_order": {"agree": 2, "disagree": 0, "too_close_to_tell": 1}, "mean_difference": -0.367, "mean_absolute_difference_as_percent_of_the_mean_size": 1.9, "mean_absolute_difference_in_changes_between_members_as_percent_of_their_mean_size": 60.0}}}]}